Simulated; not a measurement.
{"formula": "BaCu2O4", "space_group": "I4_1/a", "property": "shifts of the vibrations at Γ with pressure", "method": {"name": "harmonic modes at Γ, from force constants by perturbation theory in r²SCAN, in cells with 2% less and more volume, with the shape and atoms relaxed", "program": "The DFT code, with our own scripts for the modes and their slopes", "known_error": "In our tests on 14 insulators without moments, half of 62 measured slopes, all under 10 cm⁻¹ per GPa, were met within 0.4, and nine in ten within 1.1."}, "notes": ["A Grüneisen parameter is −d ln ν/d ln V, and a slope is that times the frequency over the bulk modulus, both at zero pressure and 0 K.", "In our tests, two codes' Grüneisen parameters differed by up to 0.15 for lines above 170 cm⁻¹, and mostly by up to 0.4 for those from 90 to 150, and none under 90 was compared. For a line near 90 cm⁻¹ that pressure softens fast, they were −5.9 and −4.4.", "Polar modes are taken at their transverse frequencies.", "The remaining notes are on the crystal's structure and ground state.", "In our tests on oxides and fluorides of Cu or Ag that is beyond divalent, the gap in r²SCAN was typically 45 to 65% narrower than HSE06's, which may itself be too wide."], "caution": "The crystal's structure or ground state is in some doubt; see the notes after the results.", "structure": {"origin_choice": 2, "cell": {"a": 6.27, "c": 9.456}, "sites": [["Ba", "4a", 0, 0.25, 0.125], ["Cu", "8d", 0, 0, 0.5], ["O", "16f", 0.1462, 0.0058, 0.6682]], "relaxed_in": "r²SCAN", "starting_structure": "a calculated one, made by putting other elements into a structure from the Materials Project or the Crystallography Open Database and relaxing it with the learned potential PET-OMat"}, "values": {"highest_mode_slope_cm-1_per_GPa": 5.5, "highest_mode_gruneisen_parameter": 0.89, "least_gruneisen_parameter_of_modes_from_50_cm-1": 0.16, "modes": [{"frequency_cm-1": 111, "symmetry": "Au", "allowed_in": "infrared", "gruneisen_parameter": 1.6, "slope_cm-1_per_GPa": 1.6, "kinetic_energy_and_motion": "Ba 45%, Cu 41%"}, {"frequency_cm-1": 116, "symmetry": "Eg", "allowed_in": "Raman", "gruneisen_parameter": 1.5, "slope_cm-1_per_GPa": 1.5, "kinetic_energy_and_motion": "Ba 98%"}, {"frequency_cm-1": 119, "symmetry": "Bg", "allowed_in": "Raman", "gruneisen_parameter": 1.9, "slope_cm-1_per_GPa": 2.1, "kinetic_energy_and_motion": "Ba 99%"}, {"frequency_cm-1": 126, "symmetry": "Eu", "allowed_in": "infrared", "gruneisen_parameter": 2.3, "slope_cm-1_per_GPa": 2.6, "kinetic_energy_and_motion": "Ba 56%, Cu 35%"}, {"frequency_cm-1": 149, "symmetry": "Bu", "allowed_in": "neither Raman nor infrared", "gruneisen_parameter": 0.8, "slope_cm-1_per_GPa": 1.1, "kinetic_energy_and_motion": "Cu 63%, O 37%"}, {"frequency_cm-1": 169, "symmetry": "Au", "allowed_in": "infrared", "gruneisen_parameter": 1.3, "slope_cm-1_per_GPa": 1.9, "kinetic_energy_and_motion": "Cu 79%"}, {"frequency_cm-1": 182, "symmetry": "Ag", "allowed_in": "Raman", "gruneisen_parameter": 1.9, "slope_cm-1_per_GPa": 3.1, "kinetic_energy_and_motion": "O 100%"}, {"frequency_cm-1": 184, "symmetry": "Bu", "allowed_in": "neither Raman nor infrared", "gruneisen_parameter": 0.64, "slope_cm-1_per_GPa": 1.1, "kinetic_energy_and_motion": "Cu 90%"}, {"frequency_cm-1": 188, "symmetry": "Au", "allowed_in": "infrared", "gruneisen_parameter": 1.15, "slope_cm-1_per_GPa": 2.0, "kinetic_energy_and_motion": "Cu 60%, O 39%"}, {"frequency_cm-1": 200, "symmetry": "Eu", "allowed_in": "infrared", "gruneisen_parameter": 0.16, "slope_cm-1_per_GPa": 0.3, "kinetic_energy_and_motion": "Cu 87%"}, {"frequency_cm-1": 239, "symmetry": "Eg", "allowed_in": "Raman", "gruneisen_parameter": 1.49, "slope_cm-1_per_GPa": 3.2, "kinetic_energy_and_motion": "O 98%"}, {"frequency_cm-1": 271, "symmetry": "Eu", "allowed_in": "infrared", "gruneisen_parameter": 0.88, "slope_cm-1_per_GPa": 2.2, "kinetic_energy_and_motion": "Cu 52%, O 45%"}, {"frequency_cm-1": 284, "symmetry": "Bg", "allowed_in": "Raman", "gruneisen_parameter": 1.06, "slope_cm-1_per_GPa": 2.7, "kinetic_energy_and_motion": "O 100%"}, {"frequency_cm-1": 328, "symmetry": "Eu", "allowed_in": "infrared", "gruneisen_parameter": 0.79, "slope_cm-1_per_GPa": 2.4, "kinetic_energy_and_motion": "O 64%, Cu 36%"}, {"frequency_cm-1": 334, "symmetry": "Bu", "allowed_in": "neither Raman nor infrared", "gruneisen_parameter": 1.03, "slope_cm-1_per_GPa": 3.1, "kinetic_energy_and_motion": "O 65%, Cu 35%"}, {"frequency_cm-1": 359, "symmetry": "Au", "allowed_in": "infrared", "gruneisen_parameter": 0.78, "slope_cm-1_per_GPa": 2.5, "kinetic_energy_and_motion": "O 77%, Cu 22%"}, {"frequency_cm-1": 380, "symmetry": "Bu", "allowed_in": "neither Raman nor infrared", "gruneisen_parameter": 0.69, "slope_cm-1_per_GPa": 2.4, "kinetic_energy_and_motion": "Cu 84%, O 16%"}, {"frequency_cm-1": 419, "symmetry": "Bg", "allowed_in": "Raman", "gruneisen_parameter": 1.32, "slope_cm-1_per_GPa": 5.0, "kinetic_energy_and_motion": "O 99%"}, {"frequency_cm-1": 441, "symmetry": "Eg", "allowed_in": "Raman", "gruneisen_parameter": 1.17, "slope_cm-1_per_GPa": 4.7, "kinetic_energy_and_motion": "O 100%"}, {"frequency_cm-1": 498, "symmetry": "Ag", "allowed_in": "Raman", "gruneisen_parameter": 1.09, "slope_cm-1_per_GPa": 4.9, "kinetic_energy_and_motion": "O 100%"}, {"frequency_cm-1": 538, "symmetry": "Bu", "allowed_in": "neither Raman nor infrared", "gruneisen_parameter": 1.01, "slope_cm-1_per_GPa": 4.9, "kinetic_energy_and_motion": "O 87%; stretches Cu–O"}, {"frequency_cm-1": 552, "symmetry": "Eu", "allowed_in": "infrared", "gruneisen_parameter": 0.97, "slope_cm-1_per_GPa": 4.8, "kinetic_energy_and_motion": "O 72%, Cu 28%; stretches Cu–O"}, {"frequency_cm-1": 559, "symmetry": "Ag", "allowed_in": "Raman", "gruneisen_parameter": 1.05, "slope_cm-1_per_GPa": 5.3, "kinetic_energy_and_motion": "O 100%; stretches Cu–O"}, {"frequency_cm-1": 577, "symmetry": "Au", "allowed_in": "infrared", "gruneisen_parameter": 0.95, "slope_cm-1_per_GPa": 5.0, "kinetic_energy_and_motion": "O 66%, Cu 34%; stretches Cu–O"}, {"frequency_cm-1": 597, "symmetry": "Eg", "allowed_in": "Raman", "gruneisen_parameter": 0.94, "slope_cm-1_per_GPa": 5.1, "kinetic_energy_and_motion": "O 100%; stretches Cu–O"}, {"frequency_cm-1": 628, "symmetry": "Au", "allowed_in": "infrared", "gruneisen_parameter": 0.99, "slope_cm-1_per_GPa": 5.7, "kinetic_energy_and_motion": "O 75%, Cu 25%; stretches Cu–O"}, {"frequency_cm-1": 640, "symmetry": "Bg", "allowed_in": "Raman", "gruneisen_parameter": 0.86, "slope_cm-1_per_GPa": 5.0, "kinetic_energy_and_motion": "O 100%; stretches Cu–O"}, {"frequency_cm-1": 649, "symmetry": "Eu", "allowed_in": "infrared", "gruneisen_parameter": 0.96, "slope_cm-1_per_GPa": 5.7, "kinetic_energy_and_motion": "O 77%, Cu 23%; stretches Cu–O"}, {"frequency_cm-1": 675, "symmetry": "Bu", "allowed_in": "neither Raman nor infrared", "gruneisen_parameter": 0.89, "slope_cm-1_per_GPa": 5.5, "kinetic_energy_and_motion": "O 84%, Cu 16%; stretches Cu–O"}], "bulk_modulus_GPa": 110, "percent_change_of_axes_for_1_percent_of_volume": {"a": 0.44, "c": 0.12}}, "ground_state": {"method": "r²SCAN", "program": "dft", "energy_above_hull_meV_per_atom": 42, "magnetic_order": "none"}, "notes_on_the_results": {"notes": ["A separate calculation of its harmonic spectrum, by frozen waves, found no imaginary mode at its own wavevectors.", "The remaining notes are on the crystal's structure and ground state.", "The crystal lies 42 meV per atom above another structure of this formula, one from our own calculations in space group Cmmm."]}, "run_times": {"this_property": ["r²SCAN relaxation in a fixed cell, 5 runs (14 atoms, 6×6×6 k-mesh): from 7 s (1 step) to 12 s (3 steps) on 16 vCPUs (AMD EPYC), summing to 49 s.", "r²SCAN DFPT Γ-point phonons with their ground state, 3 runs (14 atoms, 5×5×5 k-mesh): 26 to 41 s each on 16 vCPUs (Intel Xeon), summing to 1.8 min.", "Together these used 42 vCPU-minutes."]}}